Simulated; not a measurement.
{"formula": "BaSrMg2", "space_group": "Fm-3m", "property": "plasma frequency and Fermi velocity", "method": {"name": "r²SCAN", "program": "The DFT code and BoltzTraP2 26.3.1", "known_error": "In our tests on 28 metals, its plasma frequencies missed the measured ones by 13% in the median and were mostly too high, most of all in the magnets Fe and FeSn, at 1.7 and 2.6 times the measured."}, "notes": ["BoltzTraP2 interpolated the bands from 328 irreducible k-points. The sums over the Fermi surface are at 300 K, without spin–orbit coupling. The plasma frequency is Drude's, unscreened. All electrons are taken to have one mean free path λ, which isn't calculated. Correlations that make electrons heavier are left out."], "values": {"plasma_frequency_eV": 3.35, "rms_fermi_velocity_1e5_m_per_s": 4.48, "resistivity_times_mean_free_path_1e-16_ohm_m2": 21.0}, "structure": {"cell": {"a": 8.575}, "sites": [["Ba", "4a", 0, 0, 0], ["Sr", "4b", 0.5, 0.5, 0.5], ["Mg", "8c", 0.25, 0.25, 0.25]], "relaxed_in": "r²SCAN", "starting_structure": "a calculated one from the Alexandria database"}, "ground_state": {"method": "r²SCAN", "program": "dft", "energy_above_hull_meV_per_atom": 38, "magnetic_order": "none"}, "notes_on_the_results": {"notes": ["On their own k-mesh, these sums have 0.84 states per eV and atom at the Fermi level."]}, "run_times": {"this_property": ["r²SCAN single point with band energies, 7 runs (4 atoms, 7×7×7 k-mesh): from 7 s (bands at 29 k-points) to 16 s (bands at 320 k-points) on 4 vCPUs (AMD EPYC), summing to 72 s.", "BoltzTraP2, band interpolation and Boltzmann transport, 4 runs (4 atoms, 4 bands): from 4 s (29 irreducible k-points) to 8 s (328 irreducible k-points) on 4 vCPUs (AMD EPYC), summing to 23 s.", "Together these used 6.3 vCPU-minutes."]}}